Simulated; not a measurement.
{"film": "amorphous InGaZnO₄", "defect": "one H in an oxygen vacancy", "method": "Plane-wave PAW DFT in VASP 6.6.1, with the potentials In_d, Ga_d_GW, Zn, O and H, at 450 eV, in a periodic amorphous cell of about 72 metal atoms, made self-consistent at the one k-point (¼, ¼, ¼). Each run begins with a rough one in PBEsol, which in a charged cell gives a BRMIX warning, as it starts from neutral atoms. Every run is a single point at a structure that r²SCAN relaxed in our DFT code, in a cell that a learned potential had quenched. A defect's structure is a minimum from a search about one site. It needn't be the lowest there, nor its charge the stable one. The cell has one defect for about 100 O, and a uniform background cancels any charge. Its O are matched to the perfect film's by the least movement, which also names any vacant site, and a distance from the defect is from the nearest of that site and its H. r²SCAN and LAK are meta-GGAs, and HSE06 is a screened hybrid. A hyperfine coupling, as ESR or ENDOR sees it, is between the cell's one unpaired electron and a nucleus, with the atoms at rest, scalar relativity and no spin–orbit coupling. It has an isotropic (Fermi contact) part and a dipolar one, and its principal values include both. The core's polarisation is included for O, and left out for the metals. The nuclear g-factors are 5.586 for ¹H, −0.758 for ¹⁷O, 1.231 for ¹¹⁵In, 1.344 for ⁶⁹Ga and 0.350 for ⁶⁷Zn, from PySCF's table. An atom's spin is that within its own sphere, so the atoms' spins add up to less than one, and H's small sphere holds only about 37% of a neutral H atom's. The spread is the share of the atoms over which the spin lies, by the participation ratio of their spins' sizes. The pattern's standard deviation is that in field of all the ESR lines together, resolved splittings included, from the couplings of all the cell's In, Ga and H, taken as those isotopes, over all directions, at a g of 2 and in a much greater field. It isn't one line's width, and where one nucleus gives most of it, ESR may see separate lines. In, Ga and Zn count as bonded to O within 2.65, 2.35 and 2.5 Å, and to H within 2.45, 2.2 and 2.25, and H to O within 1.3.", "film's_making": "The film is modelled by 8 cubic, periodic and stoichiometric cells of 168 atoms, with no surface and no hydrogen of their own. A learned potential cooled each from a melt, at 10 K/ps from 1,900 to 700 K, at no pressure. r²SCAN relaxed the cells to zero pressure, though a cube keeps a shear stress of about 1 GPa, and aged them: it put a vacancy (neutral, and +2) or a proton at each O, or a hydride beside each metal atom, relaxed, undid that and relaxed again, and kept any form that was over 0.04 eV lower with no O–O or metal–metal bond. A wider search can still find lower ones. A sputtered or ALD film isn't made so, and its structure may differ.", "known_errors": "Such a form is almost never the stable one, and many sites have none. Of about 2,100, 99% lay over the mean of the two neighbouring charges in HSE06, and a neutral H atom by 1.7 to 3.2 eV. In eight small radicals in r²SCAN, each element's largest principal values were on average within 3% of those of PySCF with all electrons. In another, whose spin lies in a p orbital of O, r²SCAN's isotropic part there was 50% too large, and HSE06's 4%. At a Zn with spin in its d shell, the core's term that is left out can exceed the isotropic coupling. In six defects' cells in r²SCAN, four k-points moved the largest isotropic coupling by at most 3%, though in three the gap closed, so a larger cell, which wasn't tried, might not hold the electron so. LAK's and HSE06's values are at r²SCAN's structure, and would differ at their own. No second code has repeated a film.", "lab_check": "Against the largest principal values at ten nuclei, of interstitial Zn in ZnSe, H in CaF₂, muonium in MgO and the radicals ZnH, GaO and InO, HSE06's median miss was 5%, with eight within 30%, which passes our bars of 15% and three quarters. r²SCAN's was 5%, and LAK's 6%. But the only Ga and In among them, in GaO and InO, were 46 and 68% too small in HSE06, 30 and 44% in r²SCAN, and 10 and 12% in LAK. We found no measured coupling of a vacancy, or in a film.", "series": "Hyperfine couplings: single H atoms in oxygen vacancies in amorphous InGaZnO₄", "cell": {"name": "cell 6, site 119", "atoms_with_no_defect": "In24 Ga24 Zn24 O96", "side_Å": 12.75, "film's_density_g/cm³": 5.84}, "charge": "0", "hydrogen_is": "H on metal", "metals_about_the_vacant_site_in_the_perfect_film": "In3Zn", "atoms_within_4_Å_of_the_defect_or_described_below,_by_their_numbers_in_this_cell,_xyz_in_Å": "the vacant site: 0.38 -0.02 -0.29; H 167: 0.00 0.00 0.00; Zn 52: 0.59 -0.29 1.50; In 14: -1.33 1.40 -0.45; In 3: -0.09 -1.62 -2.08; In 1: 2.08 1.93 -0.46; O 166: -1.12 0.17 -2.45; O 142: 2.23 0.92 1.35; O 147: 0.28 2.41 -1.39; O 127: 2.48 0.45 -1.98; O 105: 1.50 -2.48 -1.11; O 102: -1.24 -2.54 -0.40; O 74: 1.16 -2.00 1.90; Zn 68: 0.55 1.18 -3.03; O 126: -2.96 0.15 -0.65; Ga 25: 2.95 -1.32 -1.27; O 91: -1.21 2.51 1.32; O 106: -0.45 0.13 3.06; Zn 61: 0.26 -3.11 0.73; O 87: 3.82 -1.09 0.28; Ga 38: -0.90 1.87 3.02; In 16: -3.20 -1.83 0.30; O 84: 0.78 -0.68 -3.92; Ga 29: -2.88 -0.50 -2.61; In 10: -0.80 -0.91 -5.35; In 2: -4.92 -3.51 -2.37; Zn 58: 2.66 -0.75 -4.13", "about_this_form": ["This form is a separate and much higher structure, and not the next lower charge's form with one electron fewer.", "In r²SCAN this form's highest filled level lies over the conduction edge or within 0.3 eV of it, so in a larger cell the band may take its electrons."], "electrons": "one more than O²⁻, OH⁻, H⁻ and H₂ need", "spin's_spread": {"r²SCAN": 0.034, "LAK": 0.032, "HSE06": 0.029}, "atom_with_the_most_spin_in_its_sphere": {"r²SCAN": "Ga 25", "LAK": "Ga 25", "HSE06": "Ga 25"}, "nuclei,_which_are_any_H_and_the_atoms_with_the_most_spin_or_contact_density": [{"nucleus": "¹H of atom 167", "neighbours_(and_how_many_O_each_metal_has)": "Zn at 1.64 Å (3 O), In at 1.98 Å (5 O); nearest O at 2.70 and 2.76 Å", "spin_in_s,_p_and_d": {"r²SCAN": "0.002 0.000 0.000", "LAK": "0.001 0.000 0.000", "HSE06": "0.001 0.000 0.000"}, "isotropic_coupling_MHz": {"r²SCAN": 7.4, "LAK": 5.6, "HSE06": 5.6}, "principal_values_MHz": {"r²SCAN": [6.6, 6.8, 8.8], "LAK": [4.8, 5.0, 7.1], "HSE06": [4.7, 5.0, 7.1]}}, {"nucleus": "⁶⁹Ga of atom 25", "neighbours": "O at 1.79, 1.87 and 1.96 Å; nearest metal Zn at 2.92 Å", "from_the_defect_Å": 3.05, "in_the_perfect_film": "O at 1.80, 1.84, 1.86 and 1.89 Å; nearest metal In at 3.04 Å", "moved_from_there_Å": 2.01, "spin_in_s,_p_and_d": {"r²SCAN": "0.130 0.108 0.006", "LAK": "0.138 0.110 0.004", "HSE06": "0.137 0.110 0.009"}, "isotropic_coupling_MHz": {"r²SCAN": 2559, "LAK": 2742, "HSE06": 2681}, "principal_values_MHz": {"r²SCAN": [2489, 2491, 2698], "LAK": [2665, 2666, 2894], "HSE06": [2608, 2609, 2826]}}, {"nucleus": "¹⁷O of atom 105", "neighbours_(and_how_many_O_each_metal_has)": "Ga at 1.87 Å (3 O), In at 2.04 Å (5 O), In at 2.27 Å (5 O), Zn at 2.31 Å (4 O)", "from_the_defect_Å": 2.82, "in_the_perfect_film": "Ga at 1.84 Å (4 O), In at 2.07 Å (6 O), In at 2.12 Å (5 O)", "moved_from_there_Å": 0.34, "spin_in_s,_p_and_d": {"r²SCAN": "0.009 0.067 0.000", "LAK": "0.009 0.073 0.000", "HSE06": "0.010 0.065 0.000"}, "isotropic_coupling_MHz": {"r²SCAN": -80, "LAK": -82, "HSE06": -85}, "principal_values_MHz": {"r²SCAN": [-66, -66, -107], "LAK": [-68, -68, -108], "HSE06": [-71, -72, -112]}}, {"nucleus": "¹⁷O of atom 127", "from_the_defect_Å": 2.73, "in_the_perfect_film": "Ga at 1.87 Å (5 O), Zn at 2.05 Å (4 O), In at 2.12 Å (6 O), Zn at 2.12 Å (5 O)", "moved_from_there_Å": 0.4, "spin_in_s,_p_and_d": {"r²SCAN": "0.009 0.047 0.000", "LAK": "0.009 0.049 0.000", "HSE06": "0.010 0.047 0.000"}, "isotropic_coupling_MHz": {"r²SCAN": -88, "LAK": -88, "HSE06": -95}, "principal_values_MHz": {"r²SCAN": [-78, -78, -107], "LAK": [-79, -79, -107], "HSE06": [-85, -85, -115]}}, {"nucleus": "⁶⁷Zn of atom 58", "from_the_defect_Å": 4.52, "in_the_perfect_film": "O at 1.91, 1.94, 2.00 and 2.05 Å; nearest metal Ga at 2.84 Å", "moved_from_there_Å": 0.3, "spin_in_s,_p_and_d": {"r²SCAN": "0.003 0.009 0.010", "LAK": "0.002 0.009 0.011", "HSE06": "0.004 0.010 0.009"}, "isotropic_coupling_MHz": {"r²SCAN": 14.9, "LAK": 9.4, "HSE06": 18.0}, "principal_values_MHz": {"r²SCAN": [11.3, 12.4, 21.0], "LAK": [5.5, 6.6, 16.1], "HSE06": [14.5, 15.4, 24.2]}}, {"nucleus": "¹¹⁵In of atom 1", "neighbours": "O at 2.07, 2.08, 2.08, 2.16 and 2.17 Å; nearest metal Ga at 3.05 Å", "from_the_defect_Å": 2.6, "in_the_perfect_film": "O at 2.08, 2.12, 2.13, 2.15, 2.29 and 2.40 Å; nearest metal Zn at 2.97 Å", "moved_from_there_Å": 0.38, "spin_in_s,_p_and_d": {"r²SCAN": "0.006 0.002 0.001", "LAK": "0.005 0.002 0.001", "HSE06": "0.006 0.003 0.001"}, "isotropic_coupling_MHz": {"r²SCAN": 184, "LAK": 155, "HSE06": 165}, "principal_values_MHz": {"r²SCAN": [180, 181, 191], "LAK": [152, 152, 162], "HSE06": [161, 161, 172]}}, {"nucleus": "¹¹⁵In of atom 10", "neighbours": "O at 2.10, 2.14, 2.15, 2.19 and 2.28 Å; nearest metal Zn at 2.96 Å", "from_the_defect_Å": 5.27, "in_the_perfect_film": "O at 2.09, 2.09, 2.19, 2.21 and 2.41 Å; nearest metal Zn at 3.01 Å", "moved_from_there_Å": 0.17, "spin_in_s,_p_and_d": {"r²SCAN": "0.003 0.001 0.000", "LAK": "0.003 0.001 0.000", "HSE06": "0.003 0.001 0.000"}, "isotropic_coupling_MHz": {"r²SCAN": 101, "LAK": 74, "HSE06": 78}, "principal_values_MHz": {"r²SCAN": [100, 100, 103], "LAK": [73, 73, 76], "HSE06": [77, 77, 80]}}, {"nucleus": "¹¹⁵In of atom 2", "neighbours": "O at 2.04, 2.13, 2.13, 2.16, 2.28 and 2.65 Å; nearest metal Ga at 2.93 Å", "from_the_defect_Å": 6.49, "in_the_perfect_film": "O at 2.04, 2.11, 2.13, 2.18, 2.30 and 2.64 Å; nearest metal Ga at 3.01 Å", "moved_from_there_Å": 0.06, "spin_in_s,_p_and_d": {"r²SCAN": "0.002 0.001 0.000", "LAK": "0.002 0.001 0.000", "HSE06": "0.002 0.001 0.000"}, "isotropic_coupling_MHz": {"r²SCAN": 71.7, "LAK": 59.8, "HSE06": 59.3}, "principal_values_MHz": {"r²SCAN": [70.4, 70.8, 73.9], "LAK": [58.4, 58.7, 62.5], "HSE06": [58.1, 58.3, 61.5]}}], "ESR_pattern's_standard_deviation_mT": {"whole": {"r²SCAN": 105.6, "LAK": 111.5, "HSE06": 109.4}, "without_the_nucleus_that_adds_most": {"r²SCAN": 26.0, "LAK": 20.8, "HSE06": 22.0}}, "run_times": ["r²SCAN single point with spin, and hyperfine couplings, in VASP (168 atoms): 1,342 s on 16 vCPUs (Intel Xeon).", "LAK single point with spin, and hyperfine couplings, in VASP (168 atoms): 1,921 s on 16 vCPUs (Intel Xeon).", "HSE06 single point with spin, and hyperfine couplings, in VASP (168 atoms): 3,855 s on 32 vCPUs (Intel Xeon)."]}